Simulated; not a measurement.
{"material": "amorphous SiO₂/largely crystalline HfO₂ with an oxide layer of 75% Al and 25% V", "family": "dipole layers between amorphous silica and largely crystalline hafnia", "design": {"dopant": "V", "codopant": "Al", "share": 75}, "added_cations_1e14_per_cm2": {"Al": 5.44, "V": 1.81}, "method": "Learned potentials made this structure. NEP89 quenched the two films, and PET-MAD relaxed them, and then, with every mass set to 25 u, melted the middle of the stack at 5000 K, held it at 3200 K for 4.5 ps, cooled it to 1400 K in 9 ps and then to 100 K, and relaxed it. r²SCAN at 500 eV (PAW, Γ point, dipole correction) then relaxed it for up to 12 steps, towards 0.12 eV/Å. Atoms tagged 0 stayed where the potentials put them, and those tagged 2 moved as one body. The undoped stacks' and crystalline oxides' values were calculated beforehand in the DFT code, with the same PAW files. A threshold shift is the vacuum step of a blank, which is the same stack with a layer of HfO₂, less this stack's.", "check_against_measurements": "This method missed its check: for six elements, differences between mean shifts were 0.32 V off, where 0.25 was allowed and predicting no change gives 0.44. That supports a large change's direction, and not its size. The other quantities are unchecked. Measured with Al alone, in other stacks: +40 mV for each 10¹⁴/cm² (Suarez-Segovia et al., IEEE Electron Device Letters), and +0.12 V for 0.56 nm of its oxide (Zheng et al., IEEE Transactions on Electron Devices, 2022). No measured shift was compared for V.", "limits": "There is no silicon channel, gate metal or fixed charge, and the layer was put at the interface by hand. The potentials have no explicit long-range electrostatics. PET-MAD's energies favour large dipoles more than r²SCAN's do, so it probably exaggerates differences between layers. The slab's free faces can set its gap. The melt's height is fixed by an assumed volume for each oxide, which the added thickness mostly repeats.", "note": "This is one small glass. Its step scatters from glass to glass by 0.6 to 1.2 V, depending on the layer, so only the mean of many is a prediction. A state's shares are as the DFT code divides it among the atoms, and another division would give other shares.", "zero_of_the_shifts": "The blank only adds HfO₂ to HfO₂, which should shift nothing, yet its vacuum step lies 0.26 ± 0.05 V from that of the stack with no layer, for an unknown cause. So the zero of these shifts is unsure by about that much, and those from the blank were mostly more negative than the measured ones.", "threshold_shift_of_all_cells_V": {"mean": 0.284, "standard_error": 0.077, "cells": 127, "mean_from_the_stack_with_no_layer": 0.555}, "r2SCAN": {"vacuum_step_hafnia_less_silica_eV": -2.558, "slab_gap_eV": 2.296, "highest_filled_state_shares": {"O": 0.95, "Si": 0.04, "Hf": 0.0, "V": 0.0, "Al": 0.01}, "lowest_empty_state_shares": {"O": 0.27, "Si": 0.01, "Hf": 0.01, "V": 0.7, "Al": 0.01}, "threshold_shift_V": 0.965, "largest_force_left_eV_per_angstrom": 0.065, "dopants": {"Al": {"effective_coordination_number": 4.34, "oxygen_bond_angstrom": 1.796, "share_of_its_oxygens_on_Si": 0.31, "share_of_its_oxygens_on_Hf": 0.62}, "V": {"effective_coordination_number": 3.94, "oxygen_bond_angstrom": 1.706, "share_of_its_oxygens_on_Si": 0.25, "share_of_its_oxygens_on_Hf": 0.38}}, "Si_O_Si_bridges": 42, "oxygens_on_one_Si": 12, "O_O_bonds": 0}, "structure_from_the_learned_potentials": {"cell_angstrom": [10.5, 10.5, 29.0], "elements": "O O O Si O O Si O O Si Si Si O O Si Si O Si O Si O Si Si Si O O Si O Si O O O Si Si O O Si O O Si O O Si O O O O O O O O O O Si O Si Si O O Si O O O O O O O O Si O O O O O O O Hf Hf Hf Hf Hf Hf O Hf O Hf O O O O Hf O Hf O O O Hf O O Hf O O O O O O Hf Hf O O O O Hf Hf O O O O O O O O O O Hf O O O O O Hf Hf Hf Hf O Hf O Hf O O O O O Hf V O O O Al O Al O O Al Al O O Al O Al O O O O O V", "tags": "1001000010000011101111011111001000101000010000101111001100011000011101012112222121111112122211222211221111112121212121112122212122112222121212211111111111111111111111", "positions_angstrom": [[1.15, 9.871, 13.258], [1.394, 6.51, 7.646], [8.62, 4.161, 5.388], [1.105, 9.398, 11.715], [8.257, 10.079, 8.928], [5.277, 7.773, 5.86], [3.845, 8.242, 6.428], [9.301, 0.424, 6.826], [5.128, 8.009, 10.62], [4.896, 7.31, 9.138], [1.675, 0.043, 9.014], [8.517, 4.153, 8.516], [9.757, 8.275, 7.56], [2.667, 0.768, 7.977], [8.571, 9.496, 10.46], [6.693, 1.373, 11.146], [7.118, 2.508, 12.191], [6.628, 7.547, 6.714], [4.35, 5.796, 9.558], [4.539, 0.411, 12.77], [4.001, 3.002, 10.084], [6.677, 7.527, 14.846], [4.367, 3.67, 6.431], [4.798, 7.986, 12.258], [7.242, 5.318, 12.521], [9.628, 6.096, 11.997], [9.122, 6.505, 10.472], [10.076, 9.542, 11.073], [2.022, 5.938, 6.263], [6.277, 7.185, 8.281], [8.194, 7.875, 10.528], [3.202, 4.806, 6.296], [3.911, 0.792, 6.966], [8.727, 9.536, 7.477], [6.565, 2.182, 9.712], [3.847, 7.892, 8.032], [1.709, 6.472, 15.343], [3.892, 2.138, 6.008], [4.679, 3.568, 8.02], [0.535, 7.675, 8.366], [0.061, 2.708, 6.557], [7.655, 0.057, 11.28], [7.195, 4.681, 6.058], [7.486, 8.92, 6.646], [1.434, 8.998, 8.61], [0.747, 5.16, 5.546], [5.965, 6.496, 15.939], [3.81, 9.864, 6.185], [10.444, 6.924, 9.66], [3.355, 1.35, 13.252], [5.998, 7.745, 13.361], [5.772, 0.42, 13.793], [7.202, 4.192, 7.596], [10.064, 4.243, 6.208], [4.81, 4.528, 11.889], [2.24, 6.432, 12.297], [5.148, 2.332, 8.949], [7.341, 6.294, 5.997], [0.371, 0.977, 8.812], [3.862, 4.592, 10.61], [1.964, 10.349, 10.63], [2.702, 7.331, 5.674], [9.688, 4.899, 7.659], [8.979, 2.593, 8.633], [5.714, 4.137, 5.58], [1.551, 7.8, 11.693], [2.402, 5.187, 11.217], [8.419, 5.145, 9.83], [9.943, 1.676, 7.681], [3.765, 6.834, 12.662], [5.21, 1.019, 7.962], [4.053, 9.373, 12.591], [10.021, 0.92, 23.612], [9.799, 7.432, 19.022], [10.421, 10.343, 15.757], [1.272, 3.313, 21.596], [3.024, 4.73, 22.077], [1.271, 2.068, 23.184], [8.277, 7.312, 23.187], [7.527, 2.989, 15.41], [6.524, 4.732, 22.076], [8.316, 8.747, 19.454], [5.93, 3.737, 14.336], [8.302, 3.434, 19.485], [4.81, 9.653, 17.874], [1.155, 8.413, 19.487], [6.41, 4.588, 19.848], [8.283, 8.562, 21.604], [8.454, 10.281, 18.136], [1.273, 5.841, 21.797], [10.024, 9.977, 22.09], [1.275, 8.562, 21.604], [2.878, 0.422, 17.974], [10.121, 4.496, 19.963], [10.027, 8.609, 23.566], [3.023, 8.611, 23.56], [8.273, 2.066, 23.182], [3.021, 3.363, 23.552], [1.445, 4.328, 18.018], [4.586, 4.48, 15.752], [10.022, 3.362, 23.557], [4.772, 0.592, 21.793], [10.091, 9.836, 20.016], [4.439, 6.665, 18.698], [6.496, 9.787, 19.94], [3.406, 3.052, 15.518], [4.904, 8.435, 19.42], [4.641, 3.034, 19.42], [4.775, 5.845, 21.789], [1.145, 1.521, 18.013], [6.52, 3.362, 23.548], [1.727, 6.703, 18.715], [3.021, 9.979, 22.086], [6.317, 5.682, 18.048], [3.028, 6.168, 23.605], [6.785, 1.193, 16.21], [8.275, 0.589, 21.798], [9.719, 2.012, 19.368], [8.414, 5.019, 18.13], [3.038, 9.429, 19.8], [3.022, 0.922, 23.608], [4.444, 4.413, 17.846], [1.27, 0.59, 21.799], [4.77, 3.319, 21.593], [6.522, 9.98, 22.085], [2.962, 1.853, 19.692], [6.524, 6.169, 23.604], [1.098, 9.652, 18.007], [8.278, 3.313, 21.596], [8.275, 5.842, 21.793], [10.402, 5.69, 18.048], [6.357, 0.547, 18.042], [4.771, 2.068, 23.178], [4.776, 7.315, 23.183], [10.023, 6.167, 23.609], [10.024, 4.728, 22.081], [6.86, 7.487, 18.834], [1.274, 7.314, 23.188], [0.346, 6.072, 16.175], [6.526, 8.611, 23.557], [6.693, 2.107, 19.283], [4.774, 8.567, 21.601], [6.52, 0.922, 23.606], [1.22, 2.986, 19.455], [9.972, 1.377, 15.228], [3.004, 5.788, 16.141], [2.591, 0.312, 15.85], [5.167, 0.851, 11.333], [7.048, 0.073, 14.83], [8.459, 1.155, 14.326], [2.993, 5.482, 18.346], [1.61, 5.978, 13.759], [9.31, 2.407, 16.444], [1.458, 9.649, 14.984], [2.615, 1.75, 14.738], [8.827, 4.186, 14.302], [0.843, 2.07, 14.525], [6.172, 3.884, 12.601], [7.036, 8.968, 15.475], [10.188, 0.463, 18.457], [8.165, 6.86, 14.479], [4.604, 1.632, 17.913], [3.075, 4.46, 19.956], [6.535, 4.019, 16.757], [1.872, 8.059, 15.4], [8.612, 5.602, 13.371]]}, "structure_after_r2SCAN": {"cell_angstrom": [10.5, 10.5, 29.0], "elements": "O O O Si O O Si O O Si Si Si O O Si Si O Si O Si O Si Si Si O O Si O Si O O O Si Si O O Si O O Si O O Si O O O O O O O O O O Si O Si Si O O Si O O O O O O O O Si O O O O O O O Hf Hf Hf Hf Hf Hf O Hf O Hf O O O O Hf O Hf O O O Hf O O Hf O O O O O O Hf Hf O O O O Hf Hf O O O O O O O O O O Hf O O O O O Hf Hf Hf Hf O Hf O Hf O O O O O Hf V O O O Al O Al O O Al Al O O Al O Al O O O O O V", "tags": "1001000010000011101111011111001000101000010000101111001100011000011101012112222121111112122211222211221111112121212121112122212122112222121212211111111111111111111111", "positions_angstrom": [[1.144, 9.971, 13.147], [1.394, 6.51, 7.646], [8.62, 4.161, 5.388], [1.128, 9.444, 11.636], [8.257, 10.079, 8.928], [5.277, 7.773, 5.86], [3.845, 8.242, 6.428], [9.301, 0.424, 6.826], [5.118, 8.082, 10.56], [4.896, 7.31, 9.138], [1.675, 0.043, 9.014], [8.517, 4.153, 8.516], [9.757, 8.275, 7.56], [2.667, 0.768, 7.977], [8.588, 9.508, 10.44], [6.751, 1.4, 11.046], [7.124, 2.566, 12.082], [6.628, 7.547, 6.714], [4.376, 5.8, 9.54], [4.552, 0.482, 12.568], [4.013, 3.0, 10.087], [6.772, 7.706, 14.636], [4.367, 3.67, 6.431], [4.788, 8.077, 12.171], [7.284, 5.442, 12.36], [9.717, 6.148, 11.918], [9.112, 6.524, 10.417], [10.107, 9.541, 10.998], [2.022, 5.938, 6.263], [6.277, 7.185, 8.281], [8.194, 7.892, 10.525], [3.202, 4.806, 6.296], [3.911, 0.792, 6.966], [8.727, 9.536, 7.477], [6.61, 2.246, 9.638], [3.847, 7.892, 8.032], [1.758, 6.667, 15.131], [3.892, 2.138, 6.008], [4.679, 3.568, 8.02], [0.535, 7.675, 8.366], [0.061, 2.708, 6.557], [7.723, 0.102, 11.276], [7.195, 4.681, 6.058], [7.486, 8.92, 6.646], [1.434, 8.998, 8.61], [0.747, 5.16, 5.546], [6.025, 6.684, 15.704], [3.81, 9.864, 6.185], [10.448, 6.913, 9.641], [3.405, 1.498, 12.963], [6.051, 7.884, 13.188], [5.781, 0.512, 13.592], [7.202, 4.192, 7.596], [10.064, 4.243, 6.208], [4.79, 4.582, 11.857], [2.276, 6.497, 12.164], [5.148, 2.332, 8.949], [7.341, 6.294, 5.997], [0.371, 0.977, 8.812], [3.862, 4.6, 10.56], [2.005, 10.4, 10.604], [2.702, 7.331, 5.674], [9.688, 4.899, 7.659], [8.979, 2.593, 8.633], [5.714, 4.137, 5.58], [1.615, 7.869, 11.57], [2.407, 5.226, 11.131], [8.404, 5.159, 9.822], [9.943, 1.676, 7.681], [3.796, 6.893, 12.593], [5.21, 1.019, 7.962], [4.018, 9.45, 12.506], [10.109, 1.214, 23.234], [9.888, 7.724, 18.701], [10.481, 10.538, 15.549], [1.36, 3.607, 21.218], [3.112, 5.024, 21.699], [1.36, 2.361, 22.806], [8.365, 7.606, 22.809], [7.592, 3.148, 15.196], [6.612, 5.025, 21.699], [8.407, 9.03, 19.082], [6.02, 3.893, 14.15], [8.366, 3.703, 19.111], [4.894, 9.907, 17.524], [1.24, 8.692, 19.122], [6.493, 4.854, 19.514], [8.371, 8.855, 21.226], [8.528, 10.553, 17.778], [1.361, 6.134, 21.419], [10.112, 10.27, 21.712], [1.363, 8.856, 21.226], [2.982, 0.691, 17.68], [10.195, 4.764, 19.608], [10.115, 8.902, 23.188], [3.111, 8.904, 23.182], [8.361, 2.359, 22.804], [3.109, 3.657, 23.174], [1.507, 4.591, 17.673], [4.636, 4.666, 15.462], [10.11, 3.655, 23.179], [4.86, 0.886, 21.415], [10.183, 10.142, 19.635], [4.516, 6.924, 18.358], [6.579, 10.063, 19.579], [3.441, 3.266, 15.198], [4.994, 8.686, 19.054], [4.738, 3.312, 19.078], [4.863, 6.138, 21.411], [1.245, 1.783, 17.673], [6.608, 3.656, 23.17], [1.808, 6.969, 18.393], [3.109, 10.272, 21.708], [6.396, 5.953, 17.71], [3.116, 6.462, 23.227], [6.829, 1.37, 15.9], [8.363, 0.882, 21.42], [9.794, 2.3, 18.982], [8.487, 5.34, 17.814], [3.128, 9.722, 19.442], [3.11, 1.216, 23.23], [4.529, 4.663, 17.513], [1.359, 0.884, 21.421], [4.858, 3.612, 21.216], [6.61, 10.273, 21.707], [3.05, 2.136, 19.351], [6.612, 6.462, 23.226], [1.21, 9.909, 17.642], [8.367, 3.607, 21.218], [8.363, 6.135, 21.415], [10.466, 5.967, 17.77], [6.421, 0.801, 17.742], [4.859, 2.362, 22.8], [4.864, 7.608, 22.805], [10.112, 6.46, 23.231], [10.112, 5.022, 21.704], [6.934, 7.766, 18.501], [1.363, 7.607, 22.81], [0.357, 6.334, 15.899], [6.614, 8.904, 23.179], [6.775, 2.366, 18.978], [4.862, 8.86, 21.223], [6.608, 1.215, 23.228], [1.298, 3.255, 19.093], [10.043, 1.538, 14.924], [3.049, 5.984, 15.932], [2.679, 0.535, 15.57], [5.23, 0.815, 11.124], [7.124, 0.229, 14.554], [8.538, 1.275, 14.046], [3.064, 5.751, 17.957], [1.619, 6.079, 13.606], [9.383, 2.523, 16.183], [1.531, 9.822, 14.841], [2.664, 1.943, 14.431], [8.931, 4.283, 14.105], [0.9, 2.244, 14.213], [6.238, 3.991, 12.416], [7.157, 9.142, 15.243], [10.264, 0.751, 18.049], [8.24, 6.999, 14.312], [4.699, 1.904, 17.583], [3.156, 4.745, 19.589], [6.654, 4.176, 16.558], [2.006, 8.238, 15.199], [8.659, 5.709, 13.229]]}, "run_times": ["melt and quench of 2 cells with the learned potential PET-MAD, 64 runs (166 atoms): 2,394 to 5,449 s each on 4 vCPUs (AMD EPYC, Intel Xeon).", "r²SCAN relaxation, 128 runs (166 atoms): 111 to 646 s each on 16 vCPUs (AMD EPYC, Intel Xeon).", "HSE06 single point, 4 runs (166 atoms): 408 to 1,117 s each on 16 vCPUs (AMD EPYC, Intel Xeon)."]}